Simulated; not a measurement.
{"formula": "CuV3(PO4)6", "space_group": "R3", "property": "a calculation that gave no result", "of": {"calculation": "a core-hole calculation", "settings": {"element": "O", "functional": "hse06"}}, "method": {"name": "a core-hole calculation in HSE06, for the crystal as relaxed in r²SCAN", "program": "dft"}, "notes": ["The remaining notes are on the crystal's structure and ground state.", "r²SCAN can choose the wrong magnetic order, or give one to a crystal that really has none."], "caution": "The crystal's structure or ground state is in some doubt; see the notes after the results.", "structure": {"cell": {"a": 8.246, "c": 21.459}, "sites": [["Cu", "3a", 0, 0, 0.0019], ["V", "3a", 0, 0, 0.2203], ["V", "3a", 0, 0, 0.4972], ["V", "3a", 0, 0, 0.7148], ["P", "9b", 0.0046, 0.2812, 0.1063], ["P", "9b", 0.0014, 0.7203, 0.6083], ["O", "9b", -0.0107, 0.8127, 0.5477], ["O", "9b", 0.0686, 0.2131, 0.7608], ["O", "9b", -0.0048, 0.8175, 0.2684], ["O", "9b", 0.0812, 0.2224, 0.0527], ["O", "9b", 0.1428, 0.4922, 0.116], ["O", "9b", 0.1924, 0.7333, 0.3296], ["O", "9b", 0.1556, 0.4758, 0.834], ["O", "9b", 0.1952, 0.7503, 0.6149]], "relaxed_in": "r²SCAN", "starting_structure": "a calculated one from the Materials Project"}, "ground_state": {"method": "r²SCAN", "program": "dft", "energy_above_hull_meV_per_atom": 41, "magnetic_order": "antiferromagnetic"}, "notes_on_the_results": {"notes": ["The supercell needed more memory than a run is given here.", "The remaining notes are on the crystal's structure and ground state.", "Without a U, the gap in r²SCAN of a compound with moments on an open d shell can be several times too narrow."]}, "run_times": {"this_calculation": ["HSE06 single point (68 atoms, 16 k-points, spin-polarised): 2.8 min on 16 vCPUs (AMD EPYC).", "PBEsol+U DFPT permittivity and Born charges with their ground state (68 atoms, 32 k-points, further k-points of its own for the field's response, spin-polarised): 4.5 min on 16 vCPUs (AMD EPYC).", "pydefect, image-charge correction: 2 s on 4 vCPUs (AMD EPYC).", "HSE06 ΔSCF core-level binding energy from a ground state and a core-hole run, out of memory (272 atoms, 4 k-points, spin-polarised): 4.5 min on 16 vCPUs (Intel Xeon).", "Together these used 3.2 vCPU-hours."]}}